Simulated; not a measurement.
{"formula": "K2InCl4F", "space_group": "P4/mmm", "property": "phonon spectrum", "method": {"name": "harmonic phonons by finite displacements in r²SCAN+rVV10", "program": "Our DFT code for the forces and phonopy 4.13 for the interpolation, with our own scripts for the force constants and sums", "known_error": "In our tests of r²SCAN, 11 of 136 crystals with a measured structure had an imaginary mode, and in 7 crystals whose lowest mode was at 20i to 73i cm⁻¹, VASP's lay within 9 cm⁻¹ of it."}, "notes": ["The force constants are from frozen waves at 7 distinct wavevectors, on a superlattice that is at least 16 Å across.", "The LO–TO splitting is from Born charges and ε∞ found by perturbation theory in our DFT code with r²SCAN.", "The optical frequencies at Γ are without the shift of the longitudinal modes.", "The zone's boundary is listed only where a wave doubles the cell.", "The dispersion's lines are in the reciprocal axes of the conventional cell, and run from Γ up to the wave that doubles the primitive cell. A point with * is interpolated, which is least sure for the lowest branches, and can make a real mode imaginary. At ζ = 0 the longitudinal modes have their shift for that direction.", "A negative frequency is an imaginary one.", "The remaining notes are on the crystal's structure and ground state.", "The gap of a halide in r²SCAN+rVV10 is typically 25 to 35% too narrow, by our tests."], "caution": "Some of these results are doubtful; see the notes after them.", "values": {"has_imaginary_modes": true, "most_imaginary_frequency_cm-1": -35, "most_imaginary_at": "Z", "highest_frequency_cm-1": 518, "optical_frequencies_at_gamma_cm-1": [70, 70, 70, 79, 79, 83, 94, 96, 99, 99, 134, 137, 137, 181, 181, 181, 195, 281, 287, 287, 484], "highest_longitudinal_frequency_at_gamma_cm-1": 518, "frequencies_at_zone_boundary_cm-1": {"Z": [-35, -35, 65, 65, 67, 76, 76, 102, 103, 103, 109, 132, 139, 146, 146, 170, 170, 177, 192, 234, 264, 281, 281, 498], "R": [-31, 36, 62, 69, 74, 83, 84, 87, 100, 109, 122, 128, 129, 137, 156, 168, 169, 172, 210, 234, 255, 271, 293, 492], "X": [22, 30, 54, 56, 70, 74, 79, 86, 95, 97, 108, 110, 117, 128, 130, 132, 170, 179, 201, 216, 276, 277, 313, 484], "A": [44, 44, 71, 72, 73, 73, 82, 86, 106, 115, 127, 127, 128, 147, 147, 158, 172, 172, 228, 234, 246, 281, 281, 488], "M": [45, 45, 57, 57, 72, 72, 80, 89, 96, 115, 115, 121, 124, 125, 126, 126, 162, 183, 183, 244, 273, 289, 289, 484]}, "dispersion_cm-1": {"(ζ, 0, 0)": {"ζ = 0": [0, 0, 0, 70, 70, 77, 79, 83, 93, 94, 96, 99, 99, 134, 137, 152, 181, 181, 195, 199, 281, 287, 311, 484], "ζ = 1/8*": [8, 10, 21, 67, 70, 78, 83, 84, 89, 94, 95, 99, 105, 133, 136, 150, 179, 180, 198, 199, 281, 286, 311, 484], "ζ = 1/4*": [15, 20, 38, 62, 70, 78, 82, 84, 94, 95, 98, 99, 110, 132, 134, 145, 176, 180, 200, 205, 279, 282, 312, 484], "ζ = 3/8*": [20, 27, 50, 58, 70, 76, 79, 86, 95, 98, 103, 105, 115, 130, 130, 137, 172, 179, 200, 213, 278, 278, 313, 484], "ζ = 1/2": [22, 30, 54, 56, 70, 74, 79, 86, 95, 97, 108, 110, 117, 128, 130, 132, 170, 179, 201, 216, 276, 277, 313, 484]}, "(ζ, ζ, 0)": {"ζ = 0": [0, 0, 0, 70, 70, 77, 79, 83, 93, 94, 96, 99, 99, 134, 137, 152, 181, 181, 195, 199, 281, 287, 311, 484], "ζ = 1/8*": [15, 19, 24, 65, 72, 79, 84, 87, 88, 91, 94, 104, 105, 133, 136, 150, 172, 186, 194, 204, 280, 287, 309, 484], "ζ = 1/4*": [28, 35, 44, 59, 75, 80, 83, 84, 86, 101, 101, 109, 110, 130, 135, 145, 164, 187, 191, 218, 277, 288, 302, 484], "ζ = 3/8*": [40, 44, 54, 56, 75, 76, 78, 88, 92, 112, 113, 114, 114, 127, 130, 136, 161, 185, 186, 235, 274, 289, 294, 484], "ζ = 1/2": [45, 45, 57, 57, 72, 72, 80, 89, 96, 115, 115, 121, 124, 125, 126, 126, 162, 183, 183, 244, 273, 289, 289, 484]}, "(0, 0, ζ)": {"ζ = 0": [0, 0, 0, 70, 70, 70, 79, 79, 83, 94, 99, 99, 99, 137, 137, 181, 181, 181, 182, 195, 281, 287, 287, 518], "ζ = 1/8*": [19, 19, 50, 59, 59, 70, 77, 77, 86, 97, 107, 107, 117, 139, 139, 178, 178, 180, 182, 195, 279, 286, 286, 515], "ζ = 1/4*": [20, 20, 47, 47, 69, 77, 77, 86, 94, 103, 110, 110, 143, 143, 147, 172, 172, 178, 192, 194, 273, 284, 284, 509], "ζ = 3/8*": [-28, -28, 58, 58, 68, 77, 77, 100, 106, 106, 107, 113, 146, 146, 149, 169, 169, 178, 192, 219, 267, 282, 282, 501], "ζ = 1/2": [-35, -35, 65, 65, 67, 76, 76, 102, 103, 103, 109, 132, 139, 146, 146, 170, 170, 177, 192, 234, 264, 281, 281, 498]}}, "density_of_states": {"bin_width_cm-1": 40, "percent_of_modes": [6, 17, 26, 14, 14, 5, 6, 7, 0, 0, 0, 0, 4], "percent_imaginary": 1.4}, "mean_frequency_cm-1": null, "zero_point_energy_meV_per_atom": null, "vibrational_entropy_J_per_K_mol_atoms": null, "isochoric_heat_capacity_J_per_K_mol_atoms": null}, "structure": {"cell": {"a": 7.132, "c": 4.225}, "sites": [["K", "2e", 0, 0.5, 0.5], ["In", "1a", 0, 0, 0], ["Cl", "4j", 0.2466, 0.2466, 0], ["F", "1b", 0, 0, 0.5]], "relaxed_in": "r²SCAN+rVV10", "starting_structure": "a calculated one, made by putting other elements into a structure from the Materials Project or the Crystallography Open Database and relaxing it with the learned potential PET-OMat"}, "ground_state": {"method": "r²SCAN+rVV10", "program": "our DFT code", "energy_above_hull_meV_per_atom": 0, "magnetic_order": "none"}, "notes_on_the_results": {"notes": ["There are imaginary modes at 2 of the 7 wavevectors that were calculated. The lowest calculated mode is 35i cm⁻¹ at Z. It has 43% of its kinetic energy on Cl, 33% on F and 23% on K. F moves furthest. So the crystal would distort at 0 K, unless zero-point motion prevents it. Heat can make such a structure stable, which harmonic phonons can't show.", "The sums over the modes don't count as values, since they need every mode to be real. With every imaginary mode, which is 1.4% of all, taken as a real one of the same size, the sums over the zone give a mean frequency of 150 cm⁻¹, a zero-point energy of 27.8 meV per atom, and at 298 K an entropy of 39.4 and a heat capacity of 23.5 J/(K·mol of atoms). The lowest gap in the spectrum runs from 313 to 484 cm⁻¹."]}, "run_times": {"this_property": ["Our DFT code, r²SCAN+rVV10 single point, 9 runs (8 atoms, 64 k-points): 14 to 24 s each on 4 vCPUs (Intel Xeon), summing to 3.1 min.", "Our DFT code, r²SCAN+rVV10 single point, 25 runs: from 10 s (16 atoms, 32 k-points) to 33 s (32 atoms, 16 k-points) on 16 vCPUs, summing to 6.7 min.", "Our DFT code, r²SCAN DFPT permittivity and Born charges with their ground state (8 atoms, 48 k-points, further k-points of its own for the field's response): 22 s on 4 vCPUs (Intel Xeon).", "phonopy, phonon spectrum and thermal properties from given force constants (8 atoms): 2 s on 4 vCPUs (AMD EPYC).", "phonopy, phonon density of states from given force constants (8 atoms): 1 s on 4 vCPUs (AMD EPYC).", "phonopy, phonon dispersion from given force constants (8 atoms): 1 s on 4 vCPUs (AMD EPYC).", "Together these used 2.0 vCPU-hours."]}}